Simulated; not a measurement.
{"formula": "Rb2CdCl4", "space_group": "I4/mmm", "property": "point defect", "of": {"defect": "Cd on Rb's site"}, "method": {"name": "r²SCAN+rVV10 supercell at one k-point, searched from several starting structures in PBEsol, corrected for its size, and set against HSE06's band edges", "program": "VASP 6.6.1, with our DFT code for the band edges and the permittivity, and pydefect 0.10.1 for the correction"}, "notes": ["Charges from +1 to −1 were calculated, in a supercell of 56 atoms whose images lie 10.3 Å apart. There, at one mean-value k-point, away from Γ, VASP relaxed twelve defect structures with PBEsol, and then, with r²SCAN+rVV10, the best at each charge that the defect held. A relaxation stops, often at its first step in the second functional, once it is predicted to gain under 4 meV more in the first or 8 meV in the second, and that gain is counted. One that runs out of steps may have up to 50 meV left. The size correction (after Kumagai and Oba) uses a static permittivity of 5.1 to 11.2 by axis.", "The remaining notes are on the crystal's structure and ground state.", "The gap of a halide in r²SCAN+rVV10 is typically 25 to 35% too narrow, by our tests."], "caution": "Some of these results are doubtful; see the notes after them.", "values": {"host_band_gap_eV": 4.58, "stable_charges": [1, -1], "transition_levels": [{"charges": "+1/-1", "above_valence_band_eV": 3.45, "below_conduction_band_eV": 1.13}], "formation_energy_with_fermi_level_at_valence_band_top_eV": {"+1": -1.99, "0": 1.6, "-1": 4.92}, "formation_energy_with_fermi_level_in_mid_gap_eV": 0.3, "growth_for_these_energies": {"favours_the_defect": "most", "chemical_potentials_from_elements_at_0_K_eV": {"Cd": 0.0, "Rb": -2.36}, "in_equilibrium_with": ["the phases into which the crystal would decompose, in its place", "elemental Cd", "solid Rb₄CdCl₆ from the Materials Project", "solid RbCdCl₃ from the Materials Project"]}, "opposite_growth": {"chemical_potentials_from_elements_at_0_K_eV": {"Cd": -2.12, "Rb": -3.42}, "in_equilibrium_with": ["the phases into which the crystal would decompose, in its place", "Cl₂ gas at 1000 K and 1 bar", "solid Rb₄CdCl₆ from the Materials Project", "solid RbCdCl₃ from the Materials Project"], "adds_to_formation_energy_eV": 1.06}, "capture_of_a_carrier": {"charge_before": -1, "captures": "hole", "zero_phonon_line_eV": 3.31, "relaxation_energy_eV": 1.24, "mean_phonon_energy_meV": 15, "huang_rhys_factor": 82.4, "classical_barrier_to_nonradiative_capture_eV": 0.87, "emission_peak_if_radiative_eV": 2.07, "emission_width_at_300_K_eV": 0.6}}, "structure": {"cell": {"a": 5.17, "c": 16.116}, "sites": [["Rb", "4e", 0, 0, 0.3605], ["Cd", "2a", 0, 0, 0], ["Cl", "4c", 0, 0.5, 0], ["Cl", "4e", 0, 0, 0.1613]], "relaxed_in": "r²SCAN+rVV10", "starting_structure": "a calculated one from the Materials Project"}, "ground_state": {"method": "r²SCAN+rVV10", "program": "our DFT code", "energy_above_hull_meV_per_atom": 16, "magnetic_order": "none"}, "notes_on_the_results": {"notes": ["Aligned by the mean electrostatic potential, HSE06's valence-band top lies 0.51 eV below r²SCAN+rVV10's, and its conduction-band bottom 0.25 eV above r²SCAN+rVV10's, whose gap is 3.82 eV with the supercell's settings. Unless it is said below, a deep level stays put while those edges move, so its depth changes by that edge's shift.", "The level (+1/−1) takes more than one electron at once (negative U), and there the charge 0 lies 0.14 eV higher.", "At a charge of +1, it has 5 Cl at 2.45 to 2.72 Å, where Rb had 9 Cl at 3.21 to 3.67 Å (of which 4 Cl are now 4.03 to 4.21 Å away), and lies 0.5 Å off the site, and one Cl atom has moved 1.3 Å towards the defect's site. At a charge of −1, it has 7 Cl at 3.19 to 3.81 Å, where Rb had 9 Cl at 3.21 to 3.67 Å (of which 2 Cl are now 4.13 Å away).", "These energies put the crystal 16 meV per atom above its competing phases of other formulas, which is within the functional's error, so it is taken as level with them, which narrows the chemical potentials' range or fixes them.", "At a charge of −1 the defect can capture a hole from the valence-band top, which frees 3.31 eV. The atoms then move, by 10.8 amu^½ Å in mass-weighted distance, and give 1.24 eV to phonons, so the emission peaks at 2.07 eV. Of that relaxation, 0.40 eV is the correction for the cell's size, mostly for the ions' polarisation beyond it. The motion and its forces are only those within the cell. By the forces that set off that motion, the phonons' mean energy is 15 meV, and so the Huang–Rhys factor is 82. That makes the band 0.32 eV wide at half its height in the cold, and 0.60 eV at 300 K. The two states' parabolas cross 0.87 eV up, which is the classical barrier to capture without light. Any error in HSE06's gap passes into these energies. This capture is at the level (0/−1), 3.31 eV above the valence-band top and 1.27 eV below the conduction-band bottom. That isn't among the levels above, since the state at a charge of 0 misses being stable by 0.14 eV where it comes nearest. In that state, with one unpaired electron and 63% of the atoms' spin on one Cd, it has 6 Cl at 2.78 to 3.58 Å, where Rb had 9 Cl at 3.21 to 3.67 Å (of which 3 Cl are now 4.28 to 4.63 Å away), and lies 0.9 Å off the site. Stiff modes rule the phonons' mean energy, so the Huang–Rhys factor is a lower bound. The hole is taken from its band's edge, though by this method it first traps itself in this crystal, by 0.88 eV, which would lower the zero-phonon line by as much. In our tests in GaN, this method's emission peaks were 0.15 to 0.9 eV too low.", "Cl₂ is taken as no richer than at 1000 K and 1 bar, and all else is at 0 K. With the Fermi level less than 1.99 eV above the valence-band top its energy is below zero, so it would form until it had pushed the Fermi level back.", "Only the nearest neighbours are listed, so longer bonds may be left out. HSE06 often makes so wide a gap too narrow, by a few tenths of an eV or, in the widest, by over 2 eV, so levels may lie further from one edge or both than is given, and one just inside the true gap may be missed. The edges' error also passes into the formation energies of charged states, and of those with a shallow or localised carrier.", "The remaining notes are on the crystal's structure and ground state.", "Learned potentials relaxed some other structures of this formula and put them higher, and DFT didn't calculate them, so one may still be lower."], "on_the_method": {"known_error": "This sort of defect wasn't checked systematically, but donors' levels deeper than 0.1 eV were 0.4 eV from measured ones on average, and anion vacancies' 0.6 eV; formation energies were 0.5 eV off for Schottky and Frenkel pairs, nearly all in halides, and a like calculation of neutral oxygen vacancies was 0.8 eV off."}}, "run_times": {"this_property": ["Our DFT code, r²SCAN single point, 2 runs (7 atoms): 6 s (75 k-points) and 11 s (200 k-points) on 4 vCPUs (AMD EPYC).", "Our DFT code, r²SCAN single point with band energies, 2 runs (7 atoms, 75 k-points): 8 s (bands at 14 k-points) and 11 s (bands at 50 k-points) on 4 vCPUs (AMD EPYC).", "Our DFT code, HSE06 single point with band energies (7 atoms, 32 k-points, bands at 2 k-points): 21 s on 16 vCPUs (AMD EPYC).", "Our DFT code, r²SCAN single point with band energies (7 atoms, 147 k-points, bands at 4 k-points): 11 s on 4 vCPUs (AMD EPYC).", "Our DFT code, r²SCAN DFPT Γ-point phonons, permittivity and Born charges with their ground state (7 atoms, 75 k-points, further k-points of its own for the field's response): 26 s on 16 vCPUs (AMD EPYC).", "pydefect, finite-size charge corrections, 12 runs: 2 to 3 s each on 4 vCPUs (AMD EPYC), summing to 26 s.", "Its runs, timed or not, include those on the perfect crystal, and any on an element, but not those behind its hull of competing phases."]}}